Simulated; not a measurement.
{"series": "Permittivity and gap: perovskite SrTiO₃ with 4 Ca for Sr in 8 formula units, with its cations in a quasi-random order, as a (hkl) film at −2% biaxial strain", "what_changes": "the film's plane", "about": "These values are gathered from the members' own records, and the series may have further members that aren't given here. A pair of members is compared in the methods that have both. The methods disagree on it if two put it in opposite orders, each by more than any stated margin, and it's otherwise too close to tell if one is within that margin. Signs are counted likewise. A percentage is null where the mean size is within the margin. Agreement between methods doesn't show that they're right.", "quantities": [{"quantity": "1000 over the static permittivity normal to the film", "methods_and_checks": ["DFT in VASP at 0 K, in small ordered cells, from structures that the learned potential PET-MAD proposed. Each functional has its own relaxations. A ferroelectric cell's permittivity is that of one frozen domain. So a dopant or strain that makes it more polar can lower it here, and yet raise it at room temperature, by bringing the Curie point nearer. No such permittivity has a check against measurements. Of the checks against measurements that bear on such cells, r²SCAN+rVV10 passed 2 and missed 4, as the members' records say. It missed the check of changes with doping and alloying. A doped cell is one arrangement in one shape of cell, either of which can decide the sign of a change. Undoped SrTiO₃ is slightly ferroelectric here in r²SCAN+rVV10 and PBEsol, but not in the LDA, so a change that undoes this can raise its permittivity. The real crystal isn't polar even when cold, because of its ions' quantum motion, which is left out here."], "members": [{"member": "(001)", "note": "As the cell repeats, its added Ca atoms form an endless network of sites under 4 Å apart. Its own record lists a doubt."}, {"member": "(110)", "note": "As the cell repeats, its added Ca atoms form an endless network of sites under 4 Å apart. Its own record lists a doubt."}, {"member": "(111)", "note": "As the cell repeats, its added Ca atoms form an endless network of sites under 4 Å apart. By formal charges, its ions' shifts give a polarisation in µC/cm² of 2.1 in r²SCAN+rVV10, 6.5 in PBEsol and 6.1 in the LDA. Its own record lists a doubt.", "LDA": 5.0}]}, {"quantity": "1000 over the mean static permittivity", "methods_and_checks": ["DFT in VASP at 0 K, in small ordered cells, from structures that the learned potential PET-MAD proposed. Each functional has its own relaxations. A ferroelectric cell's permittivity is that of one frozen domain. So a dopant or strain that makes it more polar can lower it here, and yet raise it at room temperature, by bringing the Curie point nearer. No such permittivity has a check against measurements. Of the checks against measurements that bear on such cells, r²SCAN+rVV10 passed 2 and missed 4, as the members' records say. It missed the check of changes with doping and alloying. A doped cell is one arrangement in one shape of cell, either of which can decide the sign of a change. Undoped SrTiO₃ is slightly ferroelectric here in r²SCAN+rVV10 and PBEsol, but not in the LDA, so a change that undoes this can raise its permittivity. The real crystal isn't polar even when cold, because of its ions' quantum motion, which is left out here."], "members": [{"member": "(001)", "note": "As the cell repeats, its added Ca atoms form an endless network of sites under 4 Å apart. Its own record lists a doubt."}, {"member": "(110)", "note": "As the cell repeats, its added Ca atoms form an endless network of sites under 4 Å apart. Its own record lists a doubt."}, {"member": "(111)", "note": "As the cell repeats, its added Ca atoms form an endless network of sites under 4 Å apart. By formal charges, its ions' shifts give a polarisation in µC/cm² of 2.1 in r²SCAN+rVV10, 6.5 in PBEsol and 6.1 in the LDA. Its own record lists a doubt."}]}, {"quantity": "the permittivity between fields of ±1 MV/cm normal to the film", "methods_and_checks": ["DFT in VASP at 0 K, in small ordered cells, from structures that the learned potential PET-MAD proposed. Each functional has its own relaxations. Of the checks against measurements that bear on such cells, r²SCAN+rVV10 passed none and missed 1, as the members' records say. A doped cell is one arrangement in one shape of cell, either of which can decide the sign of a change."], "members": [{"member": "(001)", "note": "As the cell repeats, its added Ca atoms form an endless network of sites under 4 Å apart. Its own record lists a doubt."}, {"member": "(110)", "note": "As the cell repeats, its added Ca atoms form an endless network of sites under 4 Å apart. Its own record lists a doubt."}, {"member": "(111)", "note": "As the cell repeats, its added Ca atoms form an endless network of sites under 4 Å apart. The field switches it in every functional. Its own record lists a doubt."}]}, {"quantity": "the gap, in eV", "methods_and_checks": ["DFT in VASP at 0 K, in small ordered cells, from structures that the learned potential PET-MAD proposed. Each functional has its own relaxations, but for the hybrids and any G₀W₀, which are on the r²SCAN+rVV10 structures. Of the checks against measurements that bear on such cells, HSE06 passed 1 and missed none, as the members' records say. A doped cell is one arrangement in one shape of cell, either of which can decide the sign of a change."], "members": [{"member": "(001)", "note": "As the cell repeats, its added Ca atoms form an endless network of sites under 4 Å apart. Its own record lists a doubt.", "r²SCAN+rVV10": 2.54, "PBEsol": 2.11, "LDA": 2.19, "HSE06": 3.7, "dielectric-dependent hybrid": 3.77}, {"member": "(110)", "note": "As the cell repeats, its added Ca atoms form an endless network of sites under 4 Å apart. Its own record lists a doubt.", "r²SCAN+rVV10": 2.56, "PBEsol": 2.17, "LDA": 2.18, "HSE06": 3.71, "dielectric-dependent hybrid": 3.69}, {"member": "(111)", "note": "As the cell repeats, its added Ca atoms form an endless network of sites under 4 Å apart. Its own record lists a doubt.", "r²SCAN+rVV10": 2.57, "PBEsol": 2.2, "LDA": 2.16, "HSE06": 3.7, "dielectric-dependent hybrid": 3.61}], "agreement": {"margin": 0.02, "all methods": {"on_each_member's_sign": {"agree": 3, "disagree": 0}, "on_each_pair's_order": {"agree": 0, "disagree": 3}}, "PBEsol against r²SCAN+rVV10": {"on_each_member's_sign": {"agree": 3, "disagree": 0}, "on_each_pair's_order": {"agree": 1, "disagree": 0, "too_close_to_tell": 2}, "mean_difference": -0.397, "mean_absolute_difference_as_percent_of_the_mean_size": 15.5, "mean_absolute_difference_in_changes_between_members_as_percent_of_their_mean_size": null}, "LDA against r²SCAN+rVV10": {"on_each_member's_sign": {"agree": 3, "disagree": 0}, "on_each_pair's_order": {"agree": 0, "disagree": 1, "too_close_to_tell": 2}, "mean_difference": -0.38, "mean_absolute_difference_as_percent_of_the_mean_size": 14.9, "mean_absolute_difference_in_changes_between_members_as_percent_of_their_mean_size": null}, "HSE06 against r²SCAN+rVV10": {"on_each_member's_sign": {"agree": 3, "disagree": 0}, "on_each_pair's_order": {"agree": 0, "disagree": 0, "too_close_to_tell": 3}, "mean_difference": 1.15, "mean_absolute_difference_as_percent_of_the_mean_size": 44.9, "mean_absolute_difference_in_changes_between_members_as_percent_of_their_mean_size": null}, "dielectric-dependent hybrid against r²SCAN+rVV10": {"on_each_member's_sign": {"agree": 3, "disagree": 0}, "on_each_pair's_order": {"agree": 0, "disagree": 1, "too_close_to_tell": 2}, "mean_difference": 1.13, "mean_absolute_difference_as_percent_of_the_mean_size": 44.3, "mean_absolute_difference_in_changes_between_members_as_percent_of_their_mean_size": null}}}]}